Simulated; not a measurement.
{"material": "amorphous SiO₂/largely crystalline HfO₂ with an oxide layer of 50% Mg and 50% Nb, at 10.9×10¹⁴ cations/cm²", "family": "thinner and thicker dipole layers between amorphous silica and largely crystalline hafnia", "design": {"dopant": "Mg", "codopant": "Nb", "share": 50, "cations": 12}, "added_cations_1e14_per_cm2": {"Mg": 5.44, "Nb": 5.44}, "method": "Learned potentials made this structure. NEP89 quenched the two films, and PET-MAD relaxed them, and then, with every mass set to 25 u, melted the middle of the stack at 5000 K, held it at 3200 K for 4.5 ps, cooled it to 1400 K in 9 ps and then to 100 K, and relaxed it. r²SCAN at 500 eV (PAW, Γ point, dipole correction) then relaxed it for up to 12 steps, towards 0.12 eV/Å. Atoms tagged 0 stayed where the potentials put them, and those tagged 2 moved as one body. The undoped stacks' and crystalline oxides' values were calculated beforehand in the DFT code, with the same PAW files. A threshold shift is the vacuum step of a blank, which is the same stack with a layer of HfO₂, less this stack's. The blank's layer has as many cations as this one. What HSE06 adds to the blank is taken from a blank with eight. No cell was tested for whether bonds still join the silica to the hafnia.", "check_against_measurements": "At this dose the method failed its check. With La, Al and Y, mean shifts from the blank were 0.37 V off, where predicting no shift gives 0.29, though the three came out in the measured order. From the stack with no layer, which wasn't the check's zero, they were 0.20 V off. The measured values were interpolated or scaled from other doses, and the other elements and quantities are unchecked at this one. Measured with Mg alone, in other stacks: −0.2 V (Ritzenthaler et al., ICICDT 2015) and −0.5 V (Sato et al., VLSI Symposium 2008), both at unknown doses. No measured shift was compared for Nb.", "limits": "There is no silicon channel, gate metal or fixed charge, and the layer was put at the interface by hand. The potentials have no explicit long-range electrostatics. PET-MAD's energies favour large dipoles more than r²SCAN's do, so it probably exaggerates differences between layers. The slab's free faces can set its gap. The melt's height is fixed by an assumed volume for each oxide, which the added thickness mostly repeats.", "note": "This is one small glass. Its step scatters from glass to glass by 0.6 to 1.2 V, depending on the layer, so only the mean of many is a prediction. A state's shares are as the DFT code divides it among the atoms, and another division would give other shares.", "zero_of_the_shifts": "The blank only adds HfO₂ to HfO₂, which should shift nothing, yet its vacuum step lies 0.41 ± 0.05 V from that of the stack with no layer, for an unknown cause. So the zero of these shifts is unsure by about that much, and those from the blank were mostly more negative than the measured ones. This layer's mean shift is negative from the blank and positive from the stack with no layer, so the calculation doesn't show which way it moves a threshold.", "threshold_shift_of_all_cells_V": {"mean": -0.16, "standard_error": 0.075, "cells": 128, "mean_from_the_stack_with_no_layer": 0.25}, "r2SCAN": {"vacuum_step_hafnia_less_silica_eV": -1.169, "slab_gap_eV": 3.269, "highest_filled_state_shares": {"O": 0.94, "Si": 0.05, "Hf": 0.0, "Nb": 0.0, "Mg": 0.01}, "lowest_empty_state_shares": {"O": 0.31, "Si": 0.0, "Hf": 0.03, "Nb": 0.64, "Mg": 0.01}, "threshold_shift_V": 0.425, "largest_force_left_eV_per_angstrom": 0.187, "dopants": {"Mg": {"effective_coordination_number": 4.46, "oxygen_bond_angstrom": 2.046, "share_of_its_oxygens_on_Si": 0.23, "share_of_its_oxygens_on_Hf": 0.42}, "Nb": {"effective_coordination_number": 4.13, "oxygen_bond_angstrom": 1.887, "share_of_its_oxygens_on_Si": 0.12, "share_of_its_oxygens_on_Hf": 0.46}}, "Si_O_Si_bridges": 45, "oxygens_on_one_Si": 6, "O_O_bonds": 0}, "structure_from_the_learned_potentials": {"cell_angstrom": [10.5, 10.5, 30.0], "elements": "O O O Si O Si O Si O O O Si Si O Si O Si O O Si O O O Si Si O O O Si Si O Si O Si O Si O Si O Si O O Si O Si O O O O Si O O O O O O O O O O Si O Si O Si O O O O O Si O Hf Hf O Hf O O O O O O Hf O Hf Hf O Hf O Hf O O O O O Hf Hf Hf O O Hf O Hf O O O O Hf Hf O O O Hf O O O Hf O O Hf O O O Hf O O O O O O Hf O Hf O O O Hf O O Hf O O Hf O O O Nb O O Mg O Mg O Nb Mg Nb O O O Nb O O O O O Mg Nb O Nb Mg O O O O O O Mg", "tags": "111010011010001111101001000000111001010101100100101101010011110010001110222112122122121111221112111212121121212122121122212221212111212212121221111111111111111111111111111111111", "positions_angstrom": [[2.66, 6.0, 10.051], [3.165, 4.221, 11.899], [4.91, 0.273, 9.886], [3.048, 6.274, 8.473], [5.686, 5.839, 9.817], [3.704, 4.766, 6.008], [3.866, 1.414, 7.518], [5.328, 0.286, 11.485], [1.604, 0.304, 12.541], [5.513, 8.206, 5.393], [6.421, 4.811, 12.051], [8.765, 9.824, 6.326], [5.03, 0.634, 8.335], [2.208, 0.648, 5.569], [2.767, 0.201, 11.452], [5.613, 1.641, 12.225], [5.632, 7.216, 8.998], [6.68, 9.934, 11.829], [8.534, 1.643, 9.883], [8.962, 6.721, 6.517], [4.178, 6.464, 12.364], [8.94, 5.704, 7.797], [10.147, 10.12, 5.482], [2.861, 5.795, 11.66], [7.987, 1.631, 8.313], [7.657, 6.452, 5.547], [0.04, 3.918, 8.954], [5.44, 9.821, 7.444], [5.764, 9.775, 5.837], [8.961, 4.293, 8.593], [4.046, 9.912, 12.048], [7.03, 8.437, 11.355], [0.785, 1.43, 8.821], [3.611, 1.467, 5.918], [2.461, 5.691, 5.405], [5.686, 6.088, 12.846], [8.666, 0.412, 7.516], [9.248, 1.885, 11.357], [1.766, 6.825, 7.652], [1.011, 10.361, 9.078], [6.324, 6.992, 7.591], [7.829, 4.346, 9.815], [3.583, 3.169, 10.745], [6.371, 1.542, 8.385], [6.106, 6.777, 5.985], [9.361, 0.346, 12.002], [8.414, 3.063, 7.663], [5.112, 5.533, 5.582], [2.3, 10.107, 10.02], [1.471, 6.856, 6.043], [6.371, 8.307, 9.891], [10.337, 9.614, 9.893], [4.819, 0.511, 5.242], [1.537, 6.294, 12.458], [8.879, 8.308, 6.922], [5.108, 3.422, 10.199], [3.632, 4.993, 7.628], [3.628, 3.132, 5.596], [0.25, 8.69, 12.531], [0.25, 2.496, 11.114], [9.803, 9.392, 11.392], [6.547, 7.394, 12.456], [1.202, 9.896, 5.988], [1.726, 8.403, 5.508], [6.322, 4.503, 10.437], [1.096, 9.805, 7.592], [4.09, 7.516, 8.672], [7.354, 10.024, 5.509], [8.473, 2.747, 12.461], [2.447, 3.313, 9.582], [0.924, 2.794, 9.662], [10.402, 6.494, 5.775], [4.13, 9.325, 24.325], [9.387, 9.32, 24.337], [5.277, 0.572, 24.759], [3.156, 9.385, 20.64], [1.745, 4.11, 21.038], [0.351, 2.32, 22.94], [1.883, 7.655, 17.25], [5.602, 5.824, 22.94], [5.273, 4.075, 24.754], [3.525, 5.335, 16.343], [4.126, 5.821, 24.324], [8.133, 2.32, 22.754], [5.637, 0.714, 19.393], [1.468, 0.572, 23.222], [6.998, 4.081, 21.081], [0.467, 7.584, 19.237], [0.038, 1.078, 14.884], [8.468, 5.753, 20.724], [0.354, 9.322, 22.941], [8.128, 5.824, 22.753], [1.73, 0.546, 21.092], [9.472, 0.503, 20.888], [4.25, 4.125, 20.921], [1.463, 7.571, 23.218], [5.711, 4.109, 19.429], [3.159, 2.369, 20.66], [7.077, 7.566, 21.118], [2.837, 0.577, 24.697], [0.475, 0.558, 19.441], [0.03, 7.566, 24.752], [3.187, 5.899, 20.575], [5.272, 7.572, 24.755], [4.058, 9.94, 18.7], [6.97, 0.514, 20.997], [8.091, 0.572, 24.715], [2.691, 9.481, 17.197], [4.127, 2.321, 24.326], [4.231, 7.712, 20.681], [2.876, 5.818, 22.735], [1.805, 2.268, 19.191], [1.464, 4.07, 23.219], [2.882, 9.333, 22.737], [4.293, 0.595, 20.942], [5.608, 9.325, 22.945], [8.425, 2.281, 20.633], [4.555, 2.41, 19.117], [2.833, 4.073, 24.693], [9.385, 2.318, 24.336], [0.348, 5.819, 22.936], [4.625, 5.788, 19.071], [8.088, 7.573, 24.71], [6.718, 4.073, 23.236], [0.03, 4.069, 24.754], [7.081, 2.33, 19.1], [2.88, 2.32, 22.736], [0.936, 3.999, 17.21], [2.834, 7.574, 24.687], [9.714, 5.581, 18.919], [8.286, 9.282, 20.574], [9.534, 7.542, 20.658], [9.382, 5.818, 24.335], [6.707, 9.219, 18.993], [8.087, 4.071, 24.71], [8.137, 9.33, 22.754], [0.545, 3.939, 19.381], [0.034, 0.569, 24.757], [1.682, 7.485, 21.001], [6.722, 0.573, 23.239], [8.432, 5.072, 16.011], [5.607, 2.322, 22.946], [6.717, 7.573, 23.236], [1.765, 5.784, 18.976], [6.012, 5.654, 14.355], [8.62, 8.319, 11.237], [7.012, 2.421, 16.724], [0.884, 0.27, 17.353], [9.236, 6.018, 13.469], [7.114, 1.693, 13.287], [9.56, 4.017, 20.891], [5.831, 7.313, 19.594], [7.816, 9.536, 16.037], [0.906, 10.178, 14.176], [9.713, 9.37, 16.741], [0.21, 6.961, 13.688], [1.703, 9.261, 19.193], [6.102, 0.746, 17.242], [6.899, 2.748, 14.894], [8.354, 6.13, 17.442], [9.634, 7.453, 17.318], [1.004, 6.036, 15.175], [6.665, 7.16, 17.059], [3.231, 1.724, 11.298], [9.647, 9.413, 18.936], [7.816, 4.543, 13.993], [6.34, 9.176, 17.003], [7.229, 5.759, 19.126], [1.859, 5.672, 16.812], [5.453, 5.627, 16.217], [6.155, 4.062, 17.302], [9.846, 2.268, 19.093], [8.768, 2.211, 16.791], [2.395, 10.016, 15.242], [4.641, 8.965, 16.319], [0.004, 8.6, 14.954], [0.221, 2.088, 16.621]]}, "structure_after_r2SCAN": {"cell_angstrom": [10.5, 10.5, 30.0], "elements": "O O O Si O Si O Si O O O Si Si O Si O Si O O Si O O O Si Si O O O Si Si O Si O Si O Si O Si O Si O O Si O Si O O O O Si O O O O O O O O O O Si O Si O Si O O O O O Si O Hf Hf O Hf O O O O O O Hf O Hf Hf O Hf O Hf O O O O O Hf Hf Hf O O Hf O Hf O O O O Hf Hf O O O Hf O O O Hf O O Hf O O O Hf O O O O O O Hf O Hf O O O Hf O O Hf O O Hf O O O Nb O O Mg O Mg O Nb Mg Nb O O O Nb O O O O O Mg Nb O Nb Mg O O O O O O Mg", "tags": "111010011010001111101001000000111001010101100100101101010011110010001110222112122122121111221112111212121121212122121122212221212111212212121221111111111111111111111111111111111", "positions_angstrom": [[2.665, 5.934, 10.019], [3.166, 4.147, 11.866], [4.887, 0.163, 9.842], [3.048, 6.274, 8.473], [5.66, 5.766, 9.75], [3.704, 4.766, 6.008], [3.866, 1.414, 7.518], [5.331, 0.226, 11.421], [1.582, 0.124, 12.536], [5.513, 8.206, 5.393], [6.406, 4.713, 11.967], [8.765, 9.824, 6.326], [5.03, 0.634, 8.335], [2.208, 0.648, 5.569], [2.754, 0.152, 11.464], [5.825, 1.608, 11.941], [5.619, 7.176, 8.998], [6.615, 9.795, 11.955], [8.535, 1.637, 9.872], [8.962, 6.721, 6.517], [4.186, 6.385, 12.314], [8.94, 5.704, 7.797], [10.147, 10.12, 5.482], [2.875, 5.717, 11.615], [7.987, 1.631, 8.313], [7.657, 6.452, 5.547], [0.04, 3.918, 8.954], [5.44, 9.821, 7.444], [5.764, 9.775, 5.837], [8.961, 4.293, 8.593], [4.056, 9.884, 12.036], [6.978, 8.307, 11.436], [0.694, 1.396, 8.811], [3.611, 1.467, 5.918], [2.461, 5.691, 5.405], [5.657, 5.926, 12.848], [8.666, 0.412, 7.516], [9.248, 1.835, 11.335], [1.766, 6.825, 7.652], [0.982, 10.336, 9.08], [6.324, 6.992, 7.591], [7.825, 4.314, 9.802], [3.575, 3.089, 10.721], [6.371, 1.542, 8.385], [6.106, 6.777, 5.985], [9.237, 0.268, 11.955], [8.414, 3.063, 7.663], [5.112, 5.533, 5.582], [2.286, 10.127, 10.004], [1.471, 6.856, 6.043], [6.3, 8.228, 9.98], [10.328, 9.563, 9.907], [4.819, 0.511, 5.242], [1.53, 6.209, 12.356], [8.879, 8.308, 6.922], [5.059, 3.372, 10.105], [3.632, 4.993, 7.628], [3.628, 3.132, 5.596], [0.15, 8.552, 12.523], [0.245, 2.44, 11.111], [9.751, 9.294, 11.384], [6.552, 7.244, 12.545], [1.202, 9.896, 5.988], [1.726, 8.403, 5.508], [6.287, 4.427, 10.361], [1.096, 9.805, 7.592], [4.09, 7.516, 8.672], [7.354, 10.024, 5.509], [8.461, 2.618, 12.491], [2.43, 3.2, 9.569], [0.891, 2.752, 9.64], [10.402, 6.494, 5.775], [4.08, 8.434, 24.068], [9.337, 8.429, 24.08], [5.227, -0.319, 24.502], [3.09, 8.497, 20.385], [1.692, 3.235, 20.784], [0.3, 1.429, 22.683], [1.795, 6.798, 17.006], [5.552, 4.933, 22.683], [5.223, 3.183, 24.497], [3.359, 4.466, 16.065], [4.076, 4.93, 24.067], [8.083, 1.429, 22.497], [5.569, -0.175, 19.181], [1.418, -0.319, 22.965], [6.943, 3.189, 20.84], [0.391, 6.72, 19.052], [-0.006, 0.617, 14.727], [8.403, 4.887, 20.471], [0.303, 8.43, 22.685], [8.078, 4.932, 22.496], [1.672, -0.329, 20.831], [9.404, -0.357, 20.617], [4.191, 3.248, 20.661], [1.413, 6.679, 22.961], [5.645, 3.214, 19.18], [3.083, 1.487, 20.394], [7.005, 6.659, 20.834], [2.787, -0.315, 24.44], [0.399, -0.305, 19.191], [-0.02, 6.675, 24.495], [3.14, 5.015, 20.302], [5.222, 6.681, 24.498], [4.007, 9.036, 18.451], [6.913, -0.372, 20.773], [8.041, -0.319, 24.458], [2.648, 8.608, 16.955], [4.077, 1.43, 24.07], [4.171, 6.831, 20.397], [2.826, 4.927, 22.478], [1.723, 1.409, 18.924], [1.414, 3.179, 22.963], [2.832, 8.442, 22.48], [4.225, -0.296, 20.702], [5.558, 8.434, 22.688], [8.356, 1.417, 20.371], [4.47, 1.516, 18.874], [2.783, 3.182, 24.436], [9.335, 1.426, 24.08], [0.298, 4.928, 22.68], [4.565, 4.903, 18.795], [8.037, 6.681, 24.453], [6.668, 3.181, 22.979], [-0.02, 3.178, 24.497], [6.977, 1.435, 18.882], [2.83, 1.428, 22.479], [0.762, 3.218, 16.979], [2.784, 6.683, 24.43], [9.679, 4.804, 18.695], [8.211, 8.403, 20.336], [9.478, 6.677, 20.481], [9.332, 4.927, 24.079], [6.654, 8.385, 18.759], [8.037, 3.18, 24.453], [8.087, 8.438, 22.497], [0.475, 3.105, 19.145], [-0.016, -0.322, 24.5], [1.626, 6.622, 20.748], [6.672, -0.318, 22.982], [8.261, 4.298, 15.681], [5.557, 1.431, 22.689], [6.667, 6.682, 22.98], [1.725, 4.915, 18.722], [5.907, 5.309, 14.293], [8.554, 8.243, 11.204], [6.806, 1.542, 16.472], [0.667, -0.58, 17.123], [9.122, 5.771, 13.271], [7.303, 1.077, 13.016], [9.502, 3.15, 20.626], [5.78, 6.432, 19.279], [7.688, 8.602, 15.823], [0.952, 9.764, 14.116], [9.592, 8.569, 16.604], [0.151, 6.578, 13.63], [1.642, 8.41, 18.931], [5.93, -0.172, 17.014], [6.594, 1.682, 14.697], [8.25, 5.283, 17.173], [9.505, 6.598, 16.992], [0.848, 5.359, 14.908], [6.554, 6.313, 16.994], [3.256, 1.67, 11.361], [9.579, 8.49, 18.735], [7.823, 4.22, 13.613], [6.193, 8.344, 16.774], [7.196, 4.783, 18.869], [1.716, 4.857, 16.54], [5.286, 4.866, 16.098], [6.006, 3.214, 17.05], [9.768, 1.423, 18.808], [8.562, 1.34, 16.547], [2.471, 9.509, 15.141], [4.5, 7.945, 16.097], [0.082, 8.087, 14.893], [0.002, 1.341, 16.558]]}, "run_times": ["melt and quench of 2 cells with the learned potential PET-MAD, 64 runs (177 atoms): 2,523 to 6,088 s each on 4 vCPUs (AMD EPYC, Intel Xeon).", "r²SCAN relaxation, 128 runs (177 atoms): 108 to 919 s each on 16 vCPUs (AMD EPYC, Intel Xeon).", "HSE06 single point, 4 runs (177 atoms): 481 to 632 s each on 16 vCPUs (AMD EPYC)."]}